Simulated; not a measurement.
{"formula": "YCuS2", "space_group": "Pnma", "property": "point defect", "of": {"defect": "Mg on Y's site"}, "method": {"name": "HSE06 supercell at one k-point, with the atoms held where r²SCAN left them after a search in PBEsol, and corrected for its size", "program": "VASP 6.6.1, with our DFT code for the band gap and the permittivities, and pydefect 0.10.1 for the correction", "known_error": "Only two deep acceptors' levels were checked, which were 0.06 and 0.13 eV deeper than measured."}, "notes": ["Charges from +1 to −1 were calculated, in a supercell of 64 atoms whose images lie 10.1 Å apart. There, at one mean-value k-point, away from Γ, VASP relaxed eight defect structures with PBEsol, and then, with r²SCAN, the best at each charge that the defect held. A relaxation stops, often at its first step in the second functional, once it is predicted to gain under 4 meV more in the first or 8 meV in the second, and that gain is counted. One that runs out of steps may have up to 50 meV left. The size correction (after Kumagai and Oba) uses a static permittivity of 13.3 to 16.0 by axis.", "Only the nearest neighbours are listed, so longer bonds may be left out.", "The remaining notes are on the crystal's structure and ground state.", "r²SCAN puts Cu's and Ag's filled d levels too high, so such a compound's gap is typically 0.6 to 1.1 eV too narrow, and can close."], "caution": "Some of these results are doubtful; see the notes after them.", "structure": {"cell": {"a": 13.454, "b": 3.946, "c": 6.245}, "sites": [["Y", "4c", 0.1345, 0.25, 0.0023], ["Cu", "4c", 0.4565, 0.25, 0.1218], ["S", "4c", 0.2979, 0.25, 0.2562], ["S", "4c", 0.4612, 0.25, 0.7461]], "relaxed_in": "r²SCAN", "starting_structure": "a measured one from the Crystallography Open Database"}, "values": {"host_band_gap_eV": 2.67, "stable_charges": [0, -1], "transition_levels": [{"charges": "0/-1", "above_valence_band_eV": null, "below_conduction_band_eV": null}]}, "ground_state": {"method": "r²SCAN", "program": "our DFT code", "energy_above_hull_meV_per_atom": 0, "magnetic_order": "none"}, "notes_on_the_results": {"notes": ["VASP then ran HSE06 on three of the defect's structures and on the perfect cell, with the atoms held. Those are the states that were stable in r²SCAN or might become so, and the hybrid hasn't tested any other charge. The valence-band top is the perfect cell's highest level, moved by r²SCAN's step from its k-point to the true top, and the gap of 2.7 eV is HSE06's by our DFT code.", "A carrier is widely spread in the hybrid. In so small a cell its exchange with itself and the size correction then make its level too deep, so that isn't settled. In our tests such acceptors came out 0.15 to 0.35 eV deeper than measured.", "As the Fermi level rises through the gap, the defect's charge goes from 0 to −1. (0/−1) isn't settled, and came out 0.15 eV above the valence-band top and 2.52 eV below the conduction-band bottom. No positive state was found to be stable in the gap.", "Counting from the valence-band top, the study from r²SCAN's energies, in the same gap, has (0/−1) not settled.", "At a charge of −1, it has 6 S at 2.48 to 2.87 Å, where Y had 6 S at 2.66 to 2.81 Å. At a charge of 0, with one unpaired electron, it has 6 S at 2.51 to 2.90 Å, where Y had 6 S at 2.66 to 2.81 Å.", "At a charge of 0 a carrier has a wide orbital, which in so small a cell gains up to 0.10 eV too much by exchange with itself, so it may be bound that much less. At a charge of 0 the structure wasn't relaxed in the hybrid, and may spread the hole too far in so polar a crystal, so its level may be deeper.", "HSE06 often makes so wide a gap too narrow, by a few tenths of an eV or, in the widest, by over 2 eV, so levels may lie further from one edge or both than is given, and one just inside the true gap may be missed.", "Another form of this crystal is 1 meV per atom lower, so this one may be unstable to a distortion that this supercell can't hold."]}, "run_times": {"this_property": ["Our DFT code, r²SCAN single point (16 atoms, 30 k-points): 10 s on 4 vCPUs (AMD EPYC).", "Our DFT code, HSE06 single point with band energies (16 atoms, 30 k-points, bands at 4 k-points): 1.8 min on 16 vCPUs (AMD EPYC).", "Our DFT code, r²SCAN single point with band energies (16 atoms, 64 k-points, bands at 4 k-points): 16 s on 4 vCPUs (AMD EPYC).", "Our DFT code, r²SCAN DFPT Γ-point phonons, permittivity and Born charges with their ground state (16 atoms, 48 k-points, further k-points of its own for the field's response): 88 s on 16 vCPUs (AMD EPYC).", "pydefect, finite-size charge corrections, 13 runs: 2 to 3 s each on 4 vCPUs, summing to 33 s.", "Its runs, timed or not, include those on the perfect crystal, and the semilocal search for the defect's structures."]}}